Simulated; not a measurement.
{"formula": "CaMnSe2", "space_group": "P-3m1", "property": "orbital make-up of the electronic states", "method": {"name": "r²SCAN, with Löwdin's projections of the states", "program": "our DFT code", "known_error": "In our tests on 61 crystals, our DFT code and VASP agreed within 0.05 eV on a centre and 1 point on a share nine times in ten, but another choice of orbitals often changes a share by 10 to 60% of itself, and typically moves a centre by 0.1 eV, or by 0.3 for an early metal's d and 0.7 for a metal's p."}, "notes": ["Our DFT code projects the states on free atoms' orbitals, made orthogonal by Löwdin's method, and our own script averages over energy, so counts and shares are approximate.", "A shell's centre is the mean energy of the middle 80% of its filled states, over all its element's atoms, and its marks are the means around their 10% and 90% points. Its count includes its share of the bonds, so a formally empty shell has one too.", "Energies are from the valence-band top, and states are counted down to −12 eV, or −17 for Se 4p. A shell may have gaps between its marks, so its centre is a mean and needn't be a level. Weight in a distant band can pull a mark far out, and the centre too.", "The shares of the highest filled and the lowest empty state are means over any states that are degenerate with them. Those within 0.3 eV can differ, since a flatter band nearby can outweigh that state.", "The rest of the states lies in shells that aren't named, such as most elements' outer s, or in no orbital, as between the atoms. Most metals' empty p shells aren't projected on, so their neighbours' counts and shares take in part of that weight.", "The empty d shell of Ca is projected on for the shares, and not for the counts.", "The d shell of Ca is wide enough to take in part of the neighbours' states, so its weight in the filled states can be too high.", "These states are calculated without spin–orbit coupling, which would split Se 4p.", "The remaining notes are on the crystal's structure and ground state.", "r²SCAN can choose the wrong magnetic order, or give one to a crystal that really has none."], "caution": "The crystal's structure or ground state is in some doubt; see the notes after the results.", "values": {"filled_shells": {"Mn 3d": {"electrons_per_atom": 5.3, "centre_eV": -2.91, "lower_mark_eV": -3.9, "upper_mark_eV": -1.1}, "Se 4p": {"electrons_per_atom": 5.2, "centre_eV": -2.41, "lower_mark_eV": -4.1, "upper_mark_eV": -0.7}}, "shares_within_0.3_eV_of_the_valence_band_top_percent": {"Se 4p": 68, "Mn 3d": 24, "Ca 3d": 5, "the rest": 3}, "shares_within_0.3_eV_of_the_conduction_band_bottom_percent": {"Mn 3d": 49, "Ca 3d": 34, "Se 4p": 3, "the rest": 14}, "shares_of_the_highest_filled_state_percent": {"Se 4p": 72, "Mn 3d": 23, "Ca 3d": 3, "the rest": 2}, "shares_of_the_lowest_empty_state_percent": {"Ca 3d": 42, "Mn 3d": 38, "Se 4p": 2, "the rest": 18}}, "structure": {"cell": {"a": 3.976, "c": 6.758}, "sites": [["Ca", "1a", 0, 0, 0], ["Mn", "1b", 0, 0, 0.5], ["Se", "2d", "1/3", "2/3", 0.2729]], "relaxed_in": "r²SCAN", "starting_structure": "a calculated one from the Alexandria database"}, "ground_state": {"method": "r²SCAN", "program": "our DFT code", "energy_above_hull_meV_per_atom": 86, "magnetic_order": "antiferromagnetic"}, "notes_on_the_results": {"notes": ["The remaining notes are on the crystal's structure and ground state.", "Another structure of this formula, one from the Materials Project in space group R-3m, lies 27 meV per atom below the crystal.", "A non-collinear magnetic order, of which none was calculated, is likely to be lower.", "Without a U, the gap in r²SCAN of a compound with moments on an open d shell can be several times too narrow."]}, "run_times": {"this_property": ["Our DFT code, r²SCAN single point with density of states, 2 runs (16 atoms, 4×4×4 k-mesh, 8×8×8 k-mesh for the density of states, spin-polarised): 49 to 50 s each on 16 vCPUs (AMD EPYC).", "Of these, the runs added for the analysis of the shells (methods run: r²SCAN) used 13 vCPU-minutes.", "Of these, the runs added for the analysis of the band edges (methods run: r²SCAN) used 13 vCPU-minutes.", "A calculation may also rest on runs that weren't added for it."]}}